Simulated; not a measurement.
{"formula": "Y3Co4Al4", "space_group": "I-43m", "property": "magnetocrystalline anisotropy and orbital moments", "method": {"name": "r²SCAN with spin–orbit coupling, in the projected form, by second variation, summed by tetrahedra, without the spins' canting", "program": "dft", "known_error": "On 20 ferromagnetic metals in our tests, given their measured structures and orders, it had the measured easy direction for 16 and the anisotropy constant within a factor of two for 10, but another order can reverse its sign. r²SCAN has no unique form for spins that can tilt. On 60 random magnets with small cells, in the DFT code but with smearing, older PAW data and coarser k-meshes, the spin–orbit part in its multicollinear form, which we trust less, differed from the projected form's by a median of 21%, and had the other sign for 6."}, "notes": ["The anisotropy is for 0 K, and includes the dipolar energy. We haven't tested the orbital moments against measurements.", "The remaining notes are on the crystal's structure and ground state.", "r²SCAN puts the magnetic metals Cr, Fe and Co too low in energy beside many of their compounds, so one that has been made can seem unstable, most of all where that element is among its competing phases."], "caution": "The crystal's structure or ground state is in some doubt; see the notes after the results.", "values": {"anisotropy_constant_MJ_per_m3": 0.064, "anisotropy_energy_meV_per_magnetic_atom": 0.019, "easy_axis": "[101]", "hard_axis": "b", "direction_is_clear_of_the_k_point_error": true, "orbital_moments_μB": {"spins along [101]": {"Co": 0.048}, "spins along [1 0 −1]": {"Co": 0.048}}}, "structure": {"cell": {"a": 7.281}, "sites": [["Y", "6b", 0, 0.5, 0.5], ["Co", "8c", 0.1203, 0.1203, 0.1203], ["Al", "8c", 0.3028, 0.3028, 0.3028]], "relaxed_in": "r²SCAN", "starting_structure": "a calculated one from the Alexandria database"}, "ground_state": {"method": "r²SCAN", "program": "dft", "energy_above_hull_meV_per_atom": 67, "magnetic_order": "antiferromagnetic"}, "notes_on_the_results": {"notes": ["In the calculated order, spins are opposed in 2/3 of the Co–Co pairs at 2.48 Å. The real crystal's pattern can be another.", "Spin–orbit coupling is added to the collinear state by second variation. In r²SCAN the spin moments within atomic spheres are Co ±0.97 and ±0.68 μB.", "The easiest direction is [101]. Spins along [1 0 −1] cost 0.0192 meV per magnetic atom more, and along b, the hardest, 0.0614. The barrier between the first two is K = 0.064 MJ/m³, to within about 0.016 from the k-points and how they are summed. The order has less symmetry than the crystal, and this is for the domain whose spins are reversed by the shortest step along [111] and kept by that along [1 1 −1].", "In meV per magnetic atom, the energy along [1 0 −1] less that along [101] is made of +0.0082 from spin–orbit coupling in second variation with smearing, +0.0095 from removing the smearing and +0.0015 from the dipolar fields between the atoms (without a sample's shape). Half the change in each element's spin–orbit energy is Y +0.0002, Co +0.0096, Al −0.0008. That splits what two elements cause together equally between them, and would add up to the first part if second order were exact. The shares leave out what removing the smearing adds, so they are at best a rough guide to which element causes the anisotropy.", "Orbital moments are means over a site's atoms, projected on orthogonalised (Löwdin) atomic orbitals, in second variation, and positive where parallel to the atom's spin.", "The dipolar part is summed over the spin density of the run without spin–orbit coupling. It leaves out each atom's field on itself, taking an atom to be all the points that lie nearest to it. With touching spheres as the atoms, it would be +0.0017 meV per magnetic atom, in place of +0.0015.", "In its projected form, r²SCAN sees the spin density only along the direction that is being tested, so a tilt of the spins away from that direction has no exchange field. Symmetry lets the spins cant when they lie along some of these directions. The projected form leaves out the energy of that canting, which can exceed the whole anisotropy, and reverse its sign.", "The finest k-mesh has 864 points. The directions' energies are summed on it by tetrahedra, which have no smearing but converge more slowly with the k-mesh. The density, the spin and orbital moments and the elements' shares have a Gaussian smearing of 0.1 eV. The PAW data and the cutoff, of 561 eV, are the defaults of the DFT code.", "The remaining notes are on the crystal's structure and ground state.", "DFT often gives a metal weak moments that the real one lacks, so this one's may not be real.", "In its magnetic order, a distortion strains the crystal by up to 0.7% and shifts atoms by up to 0.03 Å, which is averaged out in the structure that is given."]}, "run_times": {"this_property": ["r²SCAN single point (22 atoms, 108 k-points, spin-polarised): 85 s on 8 vCPUs (Intel Xeon).", "NumPy and SciPy, dipolar sum over the spin density: 15 s on 8 vCPUs (Intel Xeon).", "r²SCAN single point with force-theorem magnetic anisotropy, continued from the converged state (22 atoms, 108 k-points, 864-point k-mesh for the non-self-consistent bands, spin-polarised): 7.5 min on 8 vCPUs (Intel Xeon).", "Together these used 73 vCPU-minutes."]}}